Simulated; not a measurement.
{"reaction": "Zr(NMe2)3(NSi2H6) → Zr(NMe2)3 + NSi2H6", "what": "Loss of NSi2H6 from tris(dimethylamido)(disilylamido)zirconium as a radical, in the gas", "ligands": {"NMe2": "dimethylamido", "NSi2H6": "disilylamido"}, "about": "Each species is calculated as one uncharged molecule in vacuum, in its lowest form found, whatever its form in a real solid, liquid or vapour. Molecules are chosen to fill series, and some have never been made.", "series": ["Loss of NSi2H6 from M(NMe2)3(NSi2H6) as a radical, in the gas", "Loss of X from Zr(NMe2)3X as a radical, in the gas"], "method": {"program": "The DFT code, in Gaussian basis sets, with all electrons and scalar relativity (X2C).", "structures": "Shapes, conformers and spins were searched with the learned potential OrbMol-v2. The lowest few of each spin were then relaxed in PBE0-D3(BJ), which also gave the harmonic vibrations. That used x2c-TZVPPall on C and H, and the energies' basis on other atoms.", "energies": "Single points on those structures, each with a search for lower electronic states, in x2c-TZVPPall (quadruple zeta from K on) with added diffuse functions, and with no counterpoise correction. Open shells are unrestricted, and so is a singlet where that lowers it. Each species has the spin that is lowest in ωB97M-V, which is the main method. ωB97M(2) is a double hybrid. Its second-order term can fail badly for a partly filled d shell, above all in the first row.", "CCSD(T)": "On restricted Hartree–Fock orbitals, in x2c-TZVPPall, plus MP2's change on going to x2c-QZVPPall with added diffuse functions. Hf to Hg instead have cc-pwCVTZ-PP and cc-pwCVQZ-PP, with core potentials. The valence is correlated, with any shells just under it, and the rest is frozen. It isn't extrapolated to a complete basis.", "thermal_terms": "An ideal gas at 1 bar, of rigid rotors with PBE0-D3(BJ)'s unscaled harmonic vibrations. The entropy of modes under about 100 cm⁻¹ is damped by Grimme's formula. Only one conformer counts, so entropies and free energies of floppy molecules are rough. All the methods share these terms, and the spin–orbit shift.", "charges_and_bond_orders": "Intrinsic charges and spin populations come from the DFT code's own form of intrinsic atomic orbitals, and bond orders are Wiberg–Mayer indices in similar orbitals.", "spin_orbit_coupling": "Its shift is that of self-consistent two-component PBE0, in a triple-zeta basis with spin–orbit core potentials on heavy atoms. A light degenerate radical has its first-order lowering instead, and a free F, Cl or Br atom has its hydride's shift plus that lowering (an atom's from the DFT code's built-in PBE atom)."}, "check_against_measurements": "This reaction counts as unchecked, as the check had too few cases like it. On 30 measured transition metals' bond enthalpies (nearly all to F, Cl or methyl, and none of them to Zr or Hf), ωB97M-V is off by a mean of 18 kJ/mol (4.8%), and passes the marks that were set beforehand.", "check_of_the_search": "Of 139 random reactions that were searched again, with 2.5 times the effort and other random starts, 0 of 263 species and 2 of 32 saddles came out over 4 kJ/mol lower. The largest fall in a barrier was 41 kJ/mol (13%). The reaction enthalpies moved by a mean of 0.1 kJ/mol (0.04%). That leaves out 1 whose repeat hadn't ended.", "products_less_reactants": {"enthalpy_at_298_K_kJ_per_mol": {"ωB97M-V": 472.7, "PBE0-D3(BJ)": 455.4, "r²SCAN-D4": 439.8, "ωB97M(2)": 476.4, "CCSD(T)": 476.5}, "agreement": "The 5 values agree on its sign. They span 37 kJ/mol, or 8% of ωB97M-V's.", "its_parts_kJ_per_mol": {"ωB97M-V electronic energy": 482.0, "spin–orbit shift": 0.0, "PBE0-D3(BJ) zero-point energy": -10.8, "heating to 298 K": 1.6}, "PBE0-D3(BJ)_entropy_at_298_K_J_per_mol_K": 194, "ωB97M-V_Gibbs_energy_at_1_bar_kJ_per_mol": {"298 K": 415, "500 K": 375, "700 K": 337}, "D3(BJ)_dispersion's_part_of_PBE0's_value_kJ_per_mol": 31.2}, "the_broken_bond_in_PBE0-D3(BJ)": {"ligand": "NSi2H6", "distances_Å": {"Zr–N": 2.117}, "bond_order": 0.73, "relaxed_force_constant_N_per_m": 201, "ligand's_intrinsic_charge_e": -0.51, "ligand's_Bader_charge_e": -0.7, "electronic_energy_to_part_the_unrelaxed_fragments_kJ_per_mol": 492, "their_relaxation_afterwards_kJ_per_mol": {"the rest": -16, "the ligand": -11}}, "ceilings_on_the_rate": {"method": "A rough ceiling, as no path was searched: the equilibrium constant, times the rate at which the two products would rejoin if every collision of hard spheres 5 Å across did so, and at most kT/h. A barrier to rejoining, a change of spin or the need to line up makes the real rate lower, perhaps by powers of ten. It's the forward rate alone, in the high-pressure limit, so a small molecule at a reactor's pressure can be far slower, and a surface far faster. The rates aren't checked against measurements, and an error of 10 kJ/mol changes one 8-fold at 300 °C. The methods share their entropies, whose error can be tenfold too, and isn't in the spread.", "200 °C": {"log10_of_the_rate_per_s": {"ωB97M-V": -32.3, "PBE0-D3(BJ)": -30.4, "r²SCAN-D4": -28.7, "ωB97M(2)": -32.7, "CCSD(T)": -32.7}, "spread_across_methods_in_powers_of_ten": 4.1, "in_ωB97M-V": {"set_by": "the products' parting", "ΔH_kJ_per_mol": 471, "log10_of_the_prefactor_of_exp(−ΔH/RT)_per_s": 19.7}}, "300 °C": {"log10_of_the_rate_per_s": {"ωB97M-V": -23.3, "PBE0-D3(BJ)": -21.7, "r²SCAN-D4": -20.3, "ωB97M(2)": -23.6, "CCSD(T)": -23.6}, "spread_across_methods_in_powers_of_ten": 3.3, "in_ωB97M-V": {"set_by": "the products' parting", "ΔH_kJ_per_mol": 470, "log10_of_the_prefactor_of_exp(−ΔH/RT)_per_s": 19.5}}, "400 °C": {"log10_of_the_rate_per_s": {"ωB97M-V": -16.9, "PBE0-D3(BJ)": -15.6, "r²SCAN-D4": -14.4, "ωB97M(2)": -17.2, "CCSD(T)": -17.2}, "spread_across_methods_in_powers_of_ten": 2.8, "in_ωB97M-V": {"set_by": "the products' parting", "ΔH_kJ_per_mol": 468, "log10_of_the_prefactor_of_exp(−ΔH/RT)_per_s": 19.4}}}, "species": [{"species": "Zr(NMe2)3(NSi2H6)", "name": "tris(dimethylamido)(disilylamido)zirconium", "formula": "C6H24N4Si2Zr", "spin": "singlet", "starts_relaxed": {"by the learned potential": 32, "by DFT, until clearly higher": 2}, "in_PBE0-D3(BJ)": {"bonds_to_the_centre": [{"ligand": "NMe2", "count": 2, "distances_Å": {"Zr–N": 2.041}, "bond_order": 0.98, "relaxed_force_constant_N_per_m": 283, "ligand's_intrinsic_charge_e": -0.31}, {"ligand": "NMe2", "count": 1, "distances_Å": {"Zr–N": 2.029}, "bond_order": 1.02, "relaxed_force_constant_N_per_m": 296, "ligand's_intrinsic_charge_e": -0.27}, {"ligand": "NSi2H6", "count": 1, "distances_Å": {"Zr–N": 2.117}, "bond_order": 0.73, "relaxed_force_constant_N_per_m": 201, "ligand's_intrinsic_charge_e": -0.51}], "angles_degrees": {"N–Zr–N": [102, 108, 109, 111, 112, 113]}, "centre's_charge_e": {"intrinsic": 1.39, "Bader": 2.39}, "dipole_moment_D": 2.73, "highest_filled_level_eV": -6.25, "orbital_gap_eV": 5.87, "zero_point_energy_kJ_per_mol": 789.0, "entropy_at_298_K_J_per_mol_K": 658, "strongest_harmonic_infrared_bands_[cm⁻¹,km/mol]": [[869, 462], [950, 421], [982, 571], [2182, 317], [2973, 525]], "atoms_Å": "Zr 0.000 0.000 0.000; C 1.582 -2.695 -0.555; N 0.801 -1.851 0.310; C 0.541 -2.474 1.586; H 1.068 -3.641 -0.778; H 1.789 -2.196 -1.504; H 2.550 -2.951 -0.101; H -0.046 -1.817 2.237; H 1.474 -2.708 2.119; H -0.027 -3.409 1.482; C 1.237 2.203 -1.895; N 0.725 0.875 -1.681; C 0.692 0.085 -2.888; H 2.265 2.181 -2.284; H 1.250 2.765 -0.960; H 0.624 2.759 -2.618; H 0.211 -0.885 -2.711; H 1.701 -0.115 -3.276; H 0.118 0.580 -3.682; C 1.066 1.006 2.805; N 0.328 1.226 1.589; C -0.357 2.497 1.577; H 1.575 0.040 2.780; H 0.413 1.021 3.690; H 1.832 1.779 2.954; H -1.077 2.584 2.402; H -0.918 2.633 0.646; H 0.346 3.337 1.659; Si -3.117 -1.046 0.531; N -2.080 -0.046 -0.395; Si -2.708 0.998 -1.606; H -2.325 -1.638 1.649; H -4.253 -0.294 1.135; H -3.698 -2.179 -0.244; H -2.369 0.552 -2.986; H -2.184 2.388 -1.459; H -4.195 1.068 -1.515"}}, {"species": "Zr(NMe2)3", "name": "tris(dimethylamido)zirconium", "formula": "C6H18N3Zr", "spin": "doublet", "⟨S²⟩_in_ωB97M-V": 0.752, "starts_relaxed": {"by the learned potential": 32, "by DFT, until clearly higher": 1}, "in_PBE0-D3(BJ)": {"bonds_to_the_centre": [{"ligand": "NMe2", "count": 3, "distances_Å": {"Zr–N": 2.038}, "bond_order": 1.01, "relaxed_force_constant_N_per_m": 280, "ligand's_intrinsic_charge_e": -0.32}], "angles_degrees": {"N–Zr–N": [120]}, "centre's_charge_e": {"intrinsic": 0.97, "Bader": 1.82}, "centre's_intrinsic_spin_population": 1.06, "dipole_moment_D": 0.15, "highest_filled_level_eV": -3.89, "orbital_gap_eV": 3.01, "zero_point_energy_kJ_per_mol": 639.4, "entropy_at_298_K_J_per_mol_K": 526, "strongest_harmonic_infrared_bands_[cm⁻¹,km/mol]": [[549, 135], [982, 383], [1288, 153], [2968, 727], [3006, 228]], "atoms_Å": "Zr 0.000 0.000 0.000; C 1.768 2.464 -0.883; N 0.737 1.900 -0.054; C 0.171 2.877 0.843; H 2.158 1.722 -1.584; H 1.389 3.305 -1.481; H 2.613 2.841 -0.289; H 0.935 3.313 1.503; H -0.584 2.424 1.495; H -0.311 3.705 0.303; C -2.217 -1.719 1.071; N -1.838 -0.353 0.808; C -2.877 0.574 1.168; H -1.401 -2.409 0.830; H -3.095 -2.025 0.484; H -2.457 -1.877 2.132; H -3.108 0.536 2.243; H -2.591 1.600 0.924; H -3.810 0.362 0.627; C 2.380 -1.300 -1.291; N 0.989 -1.499 -0.965; C 0.509 -2.780 -1.409; H 2.557 -1.315 -2.376; H 3.017 -2.074 -0.840; H 2.740 -0.338 -0.911; H -0.555 -2.899 -1.192; H 0.632 -2.901 -2.495; H 1.046 -3.610 -0.926"}}, {"species": "NSi2H6", "name": "disilylaminyl radical", "formula": "H6NSi2", "smiles": "[SiH3][N][SiH3]", "spin": "doublet", "⟨S²⟩_in_ωB97M-V": 0.754}], "run_times": ["search over shapes, conformers and spins, with the learned potential OrbMol-v2, 3 runs (9 to 37 atoms): 14 to 462 s each on 4 vCPUs (AMD EPYC).", "PBE0-D3(BJ) relaxations and vibrations, in the DFT code, 2 runs (28 to 37 atoms): 262 to 708 s each on 16 vCPUs (AMD EPYC).", "single points in four functionals, with PBE0's charges and bond orders, in the DFT code, 2 runs (28 to 37 atoms): 202 to 300 s each on 16 vCPUs (AMD EPYC).", "PBE0-D3(BJ) relaxations and vibrations, in the DFT code (9 atoms): 34 s on 4 vCPUs (AMD EPYC).", "single points in four functionals, with PBE0's charges and bond orders, in the DFT code (9 atoms): 33 s on 4 vCPUs (AMD EPYC).", "PBE0 single points without and with spin–orbit coupling, in the DFT code (37 atoms): 41 s on 16 vCPUs (AMD EPYC).", "CCSD(T) in a triple-zeta basis, and MP2 in a quadruple-zeta one, in the DFT code, 2 runs (28 to 37 atoms): 77 to 113 s each on one H200.", "PBE0 single points without and with spin–orbit coupling, in the DFT code (28 atoms): 133 s on 8 vCPUs (AMD EPYC).", "PBE0 single points without and with spin–orbit coupling, in the DFT code (9 atoms): 111 s on 4 vCPUs (AMD EPYC).", "CCSD(T) in a triple-zeta basis, and MP2 in a quadruple-zeta one, in the DFT code (9 atoms): 49 s on 8 vCPUs (AMD EPYC).", "PBE0-D3(BJ) single points of the two unrelaxed fragments, in the DFT code (28 atoms): 28 s on 16 vCPUs (AMD EPYC)."]}